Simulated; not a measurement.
{"formula": "Fr4PoSe", "space_group": "P4/mmm", "property": "electric field gradients and quadrupole couplings", "method": {"name": "r²SCAN+rVV10", "program": "dft", "known_error": "In our tests on 74 crystals, 83 quadrupole couplings of various elements lay typically 10% from the measured ones, and within 25% four times in five, though small ones can be far off."}, "notes": ["The gradients are for atoms at rest. Vzz is the tensor's principal value of largest size.", "Spin–orbit coupling is left out, which can move the gradients at and beside Po. In our tests it moved some heavy elements' by next to nothing, and Bi's in Bi₂Se₃ by over half.", "We haven't compared a gradient at Fr and Po with measurement, so the known error doesn't cover it.", "The remaining notes are on the crystal's structure and ground state.", "Nearly all the compounds of Fr and Po from which the hull is built are copies of like elements' compounds, so a missing competing phase is likelier than usual.", "Without spin–orbit coupling, the gap in r²SCAN+rVV10 of a compound of Pb, Bi or Po can be far wider than the real one, as it is in PbTe and Bi₂Te₃.", "With spin–orbit coupling a gap in r²SCAN+rVV10 is usually too narrow, so it needn't be nearer the real one than the gap without."], "structure": {"cell": {"a": 6.203, "c": 8.954}, "sites": [["Fr", "4i", 0, 0.5, 0.2672], ["Po", "1a", 0, 0, 0], ["Se", "1d", 0.5, 0.5, 0.5]], "relaxed_in": "r²SCAN+rVV10", "starting_structure": "a guess, made by putting other elements into another crystal's structure, with its cell estimated from like compounds, by learned potentials and a fit to DFT's volumes"}, "values": {"sites": {"Fr": {"Vzz_1e21_V_per_m2": 6.89, "asymmetry": 0.47, "Vzz_axis": "at right angles to c"}, "Po": {"Vzz_1e21_V_per_m2": 3.53, "asymmetry": 0.0}, "Se": {"Vzz_1e21_V_per_m2": -0.72, "asymmetry": 0.0}}}, "ground_state": {"method": "r²SCAN+rVV10", "program": "dft", "energy_above_hull_meV_per_atom": 34, "magnetic_order": "none"}, "run_times": {"this_property": ["r²SCAN+rVV10 single point with electric field gradients (6 atoms, 108 k-points): 27 s on 4 vCPUs (Intel Xeon)."]}}